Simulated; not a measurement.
{"formula": "AcIrSbO", "space_group": "P4/nmm", "property": "relaxed structure and formation energy", "method": {"name": "r²SCAN", "program": "our DFT code", "known_error": "On compounds other than oxides and halides in our tests, it missed measured formation enthalpies by 0.06 eV per atom and volumes by 1.6% on average."}, "notes": ["The values with spin–orbit coupling rest on a further run, with no atom moved. All the others leave it out. In our tests on six compounds, our DFT code and VASP differed by 0.01 eV per atom on average in the coupling's effect on the formation energy.", "The hull is built from a list of measured and predicted phases of these elements, in the same method. Most of those were relaxed by a learned potential and then loosely by DFT, which in a few left the potential's cell as it was.", "In our tests the cohesive energies of 22 transition metals missed by 0.4 eV per atom on average, and a compound carries its elements' errors in proportion.", "The states at the Fermi level are averaged over about 0.1 eV.", "The formation energy is relative to fcc Ac, fcc Ir, rhombohedral Sb and O₂ molecules.", "Our list of phases has no other structure of this formula, so none was compared.", "Actinium has no stable isotope, so this crystal is radioactive."], "values": {"formation_energy_eV_per_atom": -1.896, "energy_above_hull_meV_per_atom": 12, "cohesive_energy_eV_per_atom": 5.9, "band_gap_eV": 0.0, "states_at_fermi_level_per_eV_per_atom": 0.32, "unenhanced_sommerfeld_coefficient_mJ_per_K2_per_mol_of_atoms": 0.76, "density_g_per_cm3": 10.79, "volume_Å3_per_atom": 21.43, "magnetic_order": "none", "formation_energy_with_spin_orbit_eV_per_atom": -1.881, "band_gap_with_spin_orbit_eV": 0.0, "states_at_fermi_level_with_spin_orbit_per_eV_per_atom": 0.34, "dimensions_of_bonding": 3, "is_polar": false, "nearest_neighbours_Å": {"Ac–O": 2.48, "Ir–Sb": 2.61}, "neighbours": {"Ac": "4 O at 2.48 Å, 4 Sb at 3.59 Å and 4 Ac at 3.93 Å", "Ir": "4 Sb at 2.61 Å and 4 Ir at 3.03 Å", "Sb": "4 Ir at 2.61 Å and 4 Ac at 3.59 Å", "O": "4 Ac at 2.48 Å [OAc₄ tetrahedron, angles 105 to 119°]"}, "lowest_mixture_of_other_formulas": [{"formula": "Ac2SbO2", "space_group": "Cmce", "share_of_atoms": 0.625, "formation_energy_eV_per_atom": -2.923, "structure_is_from": "our own calculations"}, {"formula": "IrSb2", "space_group": "P2_1/c", "share_of_atoms": 0.188, "formation_energy_eV_per_atom": -0.434, "structure_is_from": "the Materials Project"}, {"formula": "Ir", "share_of_atoms": 0.188}], "energy_above_that_mixture_meV_per_atom": 12}, "structure": {"origin_choice": 2, "cell": {"a": 4.281, "c": 9.353}, "sites": [["Ac", "2c", 0.25, 0.25, 0.366], ["Ir", "2a", 0.75, 0.25, 0], ["Sb", "2c", 0.25, 0.25, 0.8397], ["O", "2b", 0.75, 0.25, 0.5]], "relaxed_in": "r²SCAN", "before_relaxation": {"source": "a calculated one from the Alexandria database", "space_group": "P4/nmm", "origin_choice": 2, "cell": {"a": 4.317, "c": 9.27}, "sites": [["Ac", "2c", 0.25, 0.25, 0.366], ["Ir", "2a", 0.75, 0.25, 0], ["Sb", "2c", 0.25, 0.25, 0.837], ["O", "2b", 0.75, 0.25, 0.5]]}}, "notes_on_the_results": {"notes": ["DFT reaches this structure both by itself and after a learned potential has taken the relaxation's first steps. No distortion of lower symmetry was looked for, except any that an order of spins or orbitals brings, so the crystal may be unstable against one.", "Through its 4 O, Ac shares edges with 4 Ac, and corners with 4 Ac (Ac–O–Ac 119°). That count leaves out Ir and Sb.", "No lower state came from starting with parallel spins."]}, "run_times": {"relaxation_and_ground_state": ["The learned potential PET-MAD, first guess at the structure, which DFT may not use (8 atoms): 12 s on 4 vCPUs (Intel Xeon).", "Our DFT code, r²SCAN single point, 6 runs (8 atoms): from 13 s (192 k-points, light settings) to 57 s (192 k-points, spin-polarised, light settings) on 4 vCPUs (Intel Xeon), summing to 3.1 min.", "Our DFT code, r²SCAN relaxation, 2 runs (8 atoms, 256 k-points, spin-polarised, 8 steps): 1.8 to 2.2 min each on 16 vCPUs (Intel Xeon).", "Our DFT code, r²SCAN relaxation, 2 runs (8 atoms): 53 s (100 k-points, 7 steps) and 56 s (216 k-points, 5 steps) on 4 vCPUs (Intel Xeon).", "Our DFT code, r²SCAN single point with band energies (8 atoms, 294 k-points, bands at 144 k-points): 17 s on 16 vCPUs (Intel Xeon).", "Our DFT code, r²SCAN single point with density of states (8 atoms, 147 k-points, 1,176-point k-mesh for the density of states): 36 s on 4 vCPUs (Intel Xeon).", "Our DFT code, r²SCAN+SOC single point with density of states (8 atoms, 147 k-points, 1,176-point k-mesh for the density of states): 92 s on 16 vCPUs (Intel Xeon).", "Together these used 2.0 vCPU-hours."]}}